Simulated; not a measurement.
{"formula": "Ba3Ca3As4P2", "space_group": "P-62m", "property": "piezoelectric response", "method": {"name": "r²SCAN+rVV10, from the Berry phases and stresses of strained cells, the Born charges and the vibrations at Γ, at 0 K, with the response to a field in r²SCAN", "program": "dft", "known_error": "In our tests of r²SCAN on three crystals like wurtzite, d₃₃ was 2 to 20% from the measured one, and a soft crystal's coefficients, or those whose electrons' and atoms' parts largely cancel, can be much further off."}, "notes": ["The coefficients are the independent ones of one domain, in Voigt's notation, with x along a and y in the plane of a and b. e is for a held strain, and d for a free crystal. Both change sign in the inverted crystal."], "caution": "The crystal's structure or ground state is in some doubt; see the notes after the results.", "values": {"largest_longitudinal_e_C_per_m2": 0.26, "largest_longitudinal_d_pC_per_N": 6.4, "largest_shear_d_pC_per_N": 12.8, "size_of_hydrostatic_d_pC_per_N": 0.0, "largest_longitudinal_g_mV_m_per_N": 65.2, "largest_thickness_coupling_k2_percent": 1.0, "largest_shear_thickness_coupling_k2_percent": 3.3, "largest_clamped_film_e31f_C_per_m2": 0.37, "largest_harvesting_figure_GPa": 1.4, "e_C_per_m2": {"e11": -0.26}, "d_pC_per_N": {"d11": -6.4}, "elastic_constants_GPa": {"C11": 70.7, "C12": 30.7, "C13": 30.1, "C33": 79.6, "C44": 20.7}}, "structure": {"cell": {"a": 8.148, "c": 6.315}, "sites": [["Ba", "3f", 0.3578, 0, 0], ["Ca", "3g", 0.6937, 0, 0.5], ["As", "4h", "1/3", "2/3", 0.3065], ["P", "2e", 0, 0, 0.1889]], "relaxed_in": "r²SCAN+rVV10", "starting_structure": "a calculated one from the Open Quantum Materials Database"}, "ground_state": {"method": "r²SCAN+rVV10", "program": "dft", "energy_above_hull_meV_per_atom": 65, "magnetic_order": "none"}, "notes_on_the_results": {"notes": ["The longitudinal e is largest in size along a, at −0.26 C/m². Of that, −0.02 comes from the electrons with the atoms held, and −0.24 from the atoms' shifts, to which the vibration at 210 cm⁻¹ (85% P and 12% Ba, by kinetic energy) gives −0.19.", "A plate's most nearly longitudinal thickness vibration has a coupling k² of up to 1.0%, with the plate's normal along a. Along it, the static permittivity with the cell held is 10.7, and the stiffness against stretching is 71 GPa. A shear thickness vibration's k² is up to 3.3%, with the normal along the lattice's [1 −1 0]. Its motion is along (x, y, z) = (0.50, 0.87, 0.00), with an e of 0.26 C/m² in size and a stiffness at zero field of 20.0 GPa. The static permittivity along that normal is 10.7.", "In a film that its substrate holds in the plane, the transverse coefficient e₃₁,f, which is the charge on its faces for a stretch in the plane, is up to 0.37 C/m² in size, with the film's normal along a. With that normal, e₃₁,f is +0.37 C/m² for a stretch along (x, y, z) = (0.00, 1.00, 0.00), against +0.11 for one across that. Of the +0.37, +0.03 comes from the electrons with the atoms held, and +0.34 from the atoms' shifts, to which the vibration at 210 cm⁻¹ (85% P and 12% Ba, by kinetic energy) gives +0.27. The harvesting figure e₃₁,f²/ε is up to 1.4 GPa, with the normal along a, where the film's relative permittivity is 10.8.", "In size, the largest longitudinal d is 6.4 pC/N, along a. The largest voltage coefficient g of a plate with electrodes on its faces, which is d over the free crystal's permittivity, both along its normal, is 65.2 mV m/N, along a. The largest shear coefficient of any cut is 12.8 pC/N in size, with the field along the lattice's [1 −1 0], and the shear in a plane that contains the field. The crystal isn't polar, so an equal pressure on all sides gives no polarisation.", "The remaining notes are on the crystal's structure and ground state.", "At its size, the gap in r²SCAN+rVV10 is typically 20 to 40% too narrow, by our tests, and can be under half the real one."]}, "run_times": {"this_property": ["r²SCAN+rVV10 finite-difference Γ-point phonons with their ground state (12 atoms, 80 k-points): 33 s on 16 vCPUs (AMD EPYC).", "r²SCAN DFPT permittivity and Born charges with their ground state (12 atoms, 80 k-points, 288-point k-mesh for the density and further k-points of its own for the field's response): 52 s on 16 vCPUs (AMD EPYC).", "r²SCAN+rVV10 single point with Berry-phase polarisation, 3 runs (12 atoms, 252 k-points): 16 to 17 s each on 4 vCPUs (AMD EPYC), summing to 50 s.", "r²SCAN+rVV10 single point with Berry-phase polarisation, 2 runs (12 atoms, 252 k-points): 26 to 31 s each on 16 vCPUs (Intel Xeon).", "Together these used 41 vCPU-minutes."]}}